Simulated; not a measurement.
{"subject": "Diffusion of one Co adatom on Al(111) with Ag in a quarter of its top layer", "series": ["Adatoms on Al(111) with Ag in a quarter of its top layer, in which the adatom changes", "Co adatoms on Al(111), with a solute in a quarter of its top layer, in which the solute changes"], "substrate": "The cell has Ag₄Al₆₀ and one adatom, in 11.28 × 11.28 Å at 60°, and is 22.4 Å high. It was cut from the fcc crystal (a = 3.990 Å in r²SCAN+rVV10), with close-packed rows along x, and its lowest 32 atoms are held. The added element's arrangement is a chosen model, p(2×2), and wasn't compared with others, such as mixed, clustered or misfitted ones. The clean slab was relaxed in each semilocal method, also from one random shake, which found nothing lower by over 0.02 eV. No other reconstruction was tried, whatever the real face does.", "method": {"r²SCAN+rVV10": "Plane-wave PAW in the DFT code, with a cutoff of 510 eV (the middle of a smooth one), 3 × 3 k-points centred on Γ, Gaussian smearing of 0.15 eV extrapolated to zero, and a dipole correction. Spin is collinear, with a free moment. Each site and saddle is converged to 0.03 eV/Å on DFT's own forces, and each saddle's DFT curvature along its path is negative or nearly zero, unless a doubt says otherwise. Forces had an SCF tolerance of 1e-6 eV an atom, which is looser than the default. Each energy had the default, and the program's search for lower electronic states.", "PBEsol": "Converged in the same way at its own lattice constant (+0.6%), with a cutoff of 420 eV. Its points began at r²SCAN+rVV10's, and it had no search of its own for other sites or paths.", "RPBE": "Converged in the same way at its own lattice constant (+1.9%), with a cutoff of 420 eV. Its points began at r²SCAN+rVV10's, and it had no search of its own for other sites or paths.", "search": "The learned potential PET-OMat-S v1.0.0, corrected to this case's 63 r²SCAN+rVV10 points, proposed the structures. From 9 unlike places it found 2 sites and traced 1 path between sites, and 5 exchanges with one surface atom, of which DFT followed the lowest if it came within about 0.6 eV of the hops. Every energy here is DFT's, but which sites a saddle joins, and the stability of each point in other directions, rest on that corrected potential.", "left_out": "The energies have no zero-point or thermal part, and no spin–orbit coupling. The cell is neutral, and the surface has no defects but those named."}, "known_errors": ["No measurement on a strained, capped, alloyed or partly covered metal was compared. Against 87 measured barriers on flat faces, mostly of metals, r²SCAN+rVV10's median error is 26% (0.08 eV), more often too high than too low, which misses our mark of 20%. Between cases that share an adatom or a substrate and differ by over 0.1 eV, it has the right order in 169 of 186 pairs, with a mean error of 47% of the mean difference. The measurements have errors too, and those of different laboratories sometimes differ severalfold. On the 67 that all three have, the median errors are 25% in r²SCAN+rVV10, 26% in PBEsol and 19% in RPBE.", "Against 26 measured adsorption energies of metal atoms, nearly all on metals, r²SCAN+rVV10's median error is 26% (0.53 eV; always guessing the measured median gives 15%), and it binds too strongly in 21. That misses our mark of 10%.", "A harder search from other starts, begun on another potential, was made for 24 random cases of this sort. It changed none of 31 barriers by over 0.03 eV, and 2 more had a value in only one of the searches. Rearranged structures are only met by chance, and it met one over 0.1 eV below the usual search's lowest in 1 of those cases. In one its lowest site was 1.6 eV (20%) higher.", "In 15 random cases on flat metals, two more layers with a finer k-mesh and more vacuum changed barriers by a mean of 0.01 eV (2% of their mean size) and at most 0.03 eV, and adsorption energies by a mean of 0.04 eV (1% or less of their mean size) and at most 0.14 eV. In 1 case the larger cell gave no barrier. In one more the two cells' lowest sites were unlike structures, 2.8 eV apart.", "In 11 random cases on flat metals, a wider cell changed barriers by a mean of 0.01 eV (3% of their mean size) and at most 0.07 eV, and adsorption energies by a mean of 0.04 eV (1% of their mean size) and at most 0.11 eV. In one more the two cells' lowest sites were unlike structures, 1.1 eV apart."], "meanings": "An adsorption energy is from the clean slab and the free atom, and is negative where the atom binds. A barrier for hopping is the highest saddle on the lowest route that was found from the adatom's lowest site to a copy of it, less that site's energy. A structure counts as rearranged, and not as a site, if an atom of the slab has left its place, or if the adatom lies over 2 Å below where it would touch the slab from above (by covalent radii). In an exchange the adatom takes a surface atom's place, and that atom becomes the adatom. Its barrier also counts from the lowest site.", "doubts": ["Some of these results are doubtful; see the notes after them."], "energies_eV": {"barrier for hopping, in the easiest direction": {"r²SCAN+rVV10": 0.359, "PBEsol": 0.705, "RPBE": 0.68}, "barrier for exchange with a surface atom": {"r²SCAN+rVV10": 0.642, "PBEsol": 0.381, "RPBE": 0.404}, "adsorption energy": {"r²SCAN+rVV10": -3.069, "PBEsol": -4.169, "RPBE": -3.051}, "energy after an exchange, from the adatom's lowest site": {"r²SCAN+rVV10": -1.366}, "adsorption energy in the rearranged structure": {"r²SCAN+rVV10": -4.499}}, "agreement_between_methods": ["The barrier for hopping spans 0.346 eV among these 3 methods, or 60% of their mean size.", "The adsorption energy spans 1.118 eV among these 3 methods, or 33% of their mean size.", "Of the easiest hop and exchange, the easiest hop is lower in r²SCAN+rVV10, while exchange is lower in PBEsol and RPBE.", "They agree on the sign of each energy that more than one of them gives."], "rates_per_second": {"about": "At 25, 100, 250 and 400 °C, for crossing one copy of that saddle from the site that its barrier counts from, by transition-state theory with no tunnelling or recrossing. Every method takes r²SCAN+rVV10's prefactors, which treat the adatom alone, on a held slab, as a quantum harmonic oscillator. The prefactors haven't been checked against measurements, and an error of 0.1 eV in a barrier changes a rate 49-fold at 25 °C and 5.6-fold at 400 °C.", "hopping, in the easiest direction": {"prefactor": "3.5e12, 3.5e12, 3.5e12, 3.5e12 (from vibrations of 3.7, 3.7 and 5.1 THz at the site, and 4.2 and 5.0 THz across the saddle)", "r²SCAN+rVV10": "3.0e6, 4.9e7, 1.2e9, 7.1e9", "PBEsol": "4.2e0, 1.0e3, 5.6e5, 1.8e7", "RPBE": "1.1e1, 2.3e3, 9.7e5, 2.8e7", "fastest_over_slowest": "7.1e5, 4.7e4, 2.2e3, 3.9e2"}, "exchange with a surface atom": {"prefactor": "3.5e12, 3.5e12, 3.5e12, 3.5e12 (assumed to be that for hopping in the easiest direction, so these rates may be tenfold off or more)", "r²SCAN+rVV10": "4.9e1, 7.4e3, 2.3e6, 5.4e7", "PBEsol": "1.3e6, 2.5e7, 7.4e8, 4.9e9", "RPBE": "5.2e5, 1.2e7, 4.4e8, 3.3e9", "fastest_over_slowest": "2.6e4, 3.4e3, 3.3e2, 90"}}, "routes_in_r²SCAN+rVV10": {"barrier for hopping, in the easiest direction": "Routes of this height span the whole plane. On the corrected potential one of them has 2 moves, of 3.2 and 3.3 Å, and advances by (-5.6, 0.0) Å.", "barrier for exchange with a surface atom": "On the corrected potential the Al atom that is pushed out ends 2.2 Å from where the adatom was."}, "sites_and_saddles_in_r²SCAN+rVV10": {"lowest site": {"place": "an hcp hollow (above an atom of the second layer)", "nearest_neighbours_A": "3 Al at 2.38", "height_over_the_clean_slab's_outermost_atom_A": 1.64, "most_displaced_atom_of_the_slab": "Al, by 0.09 Å", "adatom's_Hirshfeld_moment_muB": 1.95, "cell's_moment_muB": 2.18, "change_in_the_work_function_eV": -0.17, "atoms_around_the_adatom_A": "Co 0.00 0.00 0.00; Al -1.47 0.85 -1.68; Al 1.47 0.85 -1.68; Al 0.00 -1.70 -1.68; Ag 2.84 -1.64 -1.61; Ag 0.00 3.28 -1.61; Ag -2.84 -1.64 -1.61; Al 0.00 0.00 -3.98"}, "saddle of the hop": {"energy_over_the_lowest_site_eV": 0.359, "place": "0.4 Å from an fcc hollow (above no atom of the second layer)", "nearest_neighbours_A": "1 Al at 2.36, 1 Al at 2.50, 1 Ag at 2.52", "height_over_the_clean_slab's_outermost_atom_A": 1.64, "most_displaced_atom_of_the_slab": "Ag, by 0.34 Å", "adatom's_Hirshfeld_moment_muB": 2.03, "cell's_moment_muB": 2.05, "change_in_the_work_function_eV": -0.17, "adatom's_rough_share_of_the_motion_along_the_path": 0.66, "atoms_around_the_adatom_A": "Co 0.00 0.00 0.00; Al 1.16 -1.11 -1.73; Al -1.70 -0.94 -1.57; Ag -0.42 1.83 -1.68; Al 2.36 1.44 -1.58; Al -0.35 -3.43 -1.71; Al -3.17 1.51 -1.69; Al 1.07 0.68 -3.97"}, "saddle of the exchange": {"energy_over_the_lowest_site_eV": 0.642, "nearest_neighbours_A": "1 Al at 2.20, 2 Al at 2.21, 1 Al at 2.58", "height_over_the_clean_slab's_outermost_atom_A": 0.84, "most_displaced_atom_of_the_slab": "Al, by 1.15 Å, with its neighbours 1 Co at 2.20, 2 Al at 2.59, 2 Ag at 2.82 Å", "adatom's_Hirshfeld_moment_muB": 0.89, "cell's_moment_muB": 0.81, "change_in_the_work_function_eV": 0.09, "adatom's_rough_share_of_the_motion_along_the_path": 0.1, "atoms_around_the_adatom_A": "Co 0.00 0.00 0.00; Al -1.90 1.10 0.05; Al 1.83 0.95 -0.79; Al 0.09 -2.06 -0.79; Al -0.05 0.03 -2.58; Ag -0.02 3.04 -0.75; Ag -2.64 -1.51 -0.75; Ag 2.91 -1.68 -0.84"}, "end of the exchange": {"energy_over_the_lowest_site_eV": -1.366, "nearest_neighbours_A": "1 Al at 2.30, 1 Al at 2.42, 1 Al at 2.46, 2 Al at 2.49, 1 Al at 2.54, 1 Al at 2.68, 1 Ag at 2.84", "height_over_the_clean_slab's_outermost_atom_A": -0.52, "most_displaced_atom_of_the_slab": "Al, by 1.81 Å, with its neighbours 1 Co at 2.30, 1 Al at 2.72, 1 Ag at 2.80 Å", "place": "in the place of the atom that it pushed out", "adatom's_Hirshfeld_moment_muB": 0.29, "cell's_moment_muB": 0.47, "change_in_the_work_function_eV": 0.06, "atoms_around_the_adatom_A": "Co 0.00 0.00 0.00; Al -0.25 0.90 2.10; Al 1.32 -0.62 -1.93; Al -1.46 -0.64 -1.87; Al 1.19 -2.15 0.39; Al -0.08 1.76 -1.76; Al 2.50 0.25 0.40; Al -2.64 0.18 0.45; Ag -1.53 -2.34 0.50; Ag 1.27 2.69 0.57; Al -1.51 2.70 0.50; Al -0.08 -3.11 -1.90; Al 2.76 1.83 -1.90; Al -2.90 1.83 -1.86"}, "other site 1": {"energy_over_the_lowest_site_eV": 0.072, "place": "an fcc hollow (above no atom of the second layer)", "nearest_neighbours_A": "3 Al at 2.41", "height_over_the_clean_slab's_outermost_atom_A": 1.65, "most_displaced_atom_of_the_slab": "Al, by 0.08 Å", "adatom's_Hirshfeld_moment_muB": 2.01, "cell's_moment_muB": 2.16, "change_in_the_work_function_eV": -0.18, "atoms_around_the_adatom_A": "Co 0.00 0.00 0.00; Al -1.48 -0.85 -1.70; Al 1.48 -0.85 -1.70; Al 0.00 1.72 -1.69; Ag 0.00 -3.25 -1.61; Ag 2.81 1.63 -1.61; Ag -2.82 1.63 -1.61"}, "rearranged structure": {"energy_over_the_lowest_site_eV": -1.43, "place": "beneath the surface", "nearest_neighbours_A": "1 Al at 2.28, 2 Al at 2.29, 2 Al at 2.30, 1 Al at 2.66, 1 Al at 2.67, 2 Ag at 2.94", "height_over_the_clean_slab's_outermost_atom_A": -0.79, "most_displaced_atom_of_the_slab": "Al, by 1.12 Å, with its neighbours 1 Co at 2.28, 2 Al at 2.63, 1 Ag at 2.84, 1 Ag at 2.85 Å", "adatom's_Hirshfeld_moment_muB": 0.0, "change_in_the_work_function_eV": -0.02, "atoms_around_the_adatom_A": "Co 0.00 0.00 0.00; Al -1.34 -0.77 1.67; Al -0.89 1.27 -1.68; Al 0.65 -1.41 -1.68; Al 2.11 -0.49 0.80; Al 0.63 2.07 0.80; Al -2.04 -1.18 -1.22; Al 1.89 1.09 -1.54; Ag 0.45 -2.79 0.78; Ag -2.19 1.79 0.78; Al 0.58 0.33 -3.88; Al -2.41 -3.04 0.88; Al -3.84 -0.57 0.88; Al 3.46 -1.31 -1.61; Al 0.60 3.65 -1.61; Ag 3.49 2.01 0.79; Al -0.86 -3.75 -1.59; Al -3.68 1.14 -1.59"}}, "clean_surface": {"work_function_eV": {"r²SCAN+rVV10": 4.12, "PBEsol": 4.1, "RPBE": 3.95}, "top_layer's_d_band_centre_from_the_Fermi_level_eV": {"r²SCAN+rVV10": {"Ag": -5.3}}}, "free_atom": {"moment_muB": {"r²SCAN+rVV10": 3.0, "PBEsol": 3.0, "RPBE": 3.0}}, "notes_on_the_results": {"doubts": ["r²SCAN+rVV10 converged on a lower minimum than the one given, which the search's last paths don't include, so it may have missed a lower site.", "The search met a structure in which the atom has gone beneath the surface, or displaced or reacted with its atoms, and which is 1.43 eV lower in r²SCAN+rVV10. So any barriers are those of a metastable adatom, and the barrier to that structure, which wasn't calculated, may be lower.", "The methods give the adatom unlike spins at its lowest site, with 1.9 μB in r²SCAN+rVV10, 0.0 μB in PBEsol and 0.0 μB in RPBE."]}, "run_times": ["r²SCAN+rVV10 relaxation of a bulk metal in the DFT code (1 atoms): 7 s on 8 vCPUs (AMD EPYC).", "r²SCAN+rVV10 relaxation of a clean slab (64 atoms): 106 s on 16 vCPUs (AMD EPYC).", "search for sites and paths on the learned potential PET-OMat-S v1.0.0 (65 atoms): 276 s on 8 vCPUs (AMD EPYC).", "r²SCAN+rVV10 single points that steer the search in the DFT code, 9 runs (65 atoms): 10 to 31 s each on one H100.", "search for sites and paths on the learned potential PET-OMat-S v1.0.0, corrected to the DFT points so far, 6 runs (65 atoms): 234 to 388 s each on 8 vCPUs (AMD EPYC, Intel Xeon).", "r²SCAN+rVV10 points that settle a minimum, and its search for lower states, in the DFT code, 5 runs (65 atoms): 29 to 60 s each on one H100.", "r²SCAN+rVV10 points that settle a saddle, and its search for lower states, in the DFT code, 6 runs (65 atoms): 37 to 92 s each on one H100.", "r²SCAN+rVV10 single point of a clean slab, with the search for lower states, in the DFT code (64 atoms): 20 s on one H100.", "r²SCAN+rVV10 states of a free atom in the DFT code (1 atoms): 152 s on 8 vCPUs (AMD EPYC).", "r²SCAN+rVV10 single points for the adatom's vibrations in the DFT code, 2 runs (65 atoms): 28 to 30 s each on one H100.", "PBEsol relaxation of a bulk metal in the DFT code (1 atoms): 5 s on 8 vCPUs (AMD EPYC).", "PBEsol relaxation of a clean slab, 2 runs (64 atoms): 19 to 234 s each on 16 vCPUs (AMD EPYC, Intel Xeon).", "PBEsol single point of a clean slab, with the search for lower states, in the DFT code (64 atoms): 119 s on 16 vCPUs (AMD EPYC 9755).", "PBEsol states of a free atom in the DFT code (1 atoms): 26 s on 8 vCPUs (AMD EPYC).", "PBEsol points that settle a minimum, and its search for lower states, in the DFT code, 2 runs (65 atoms): 28 to 41 s each on one H100.", "PBEsol points that settle a saddle, and its search for lower states, in the DFT code, 2 runs (65 atoms): 28 to 29 s each on one H100.", "RPBE relaxation of a bulk metal in the DFT code (1 atoms): 6 s on 8 vCPUs (AMD EPYC).", "RPBE relaxation of a clean slab, 2 runs (64 atoms): 39 to 55 s each on 16 vCPUs (AMD EPYC, Intel Xeon).", "RPBE single point of a clean slab, with the search for lower states, in the DFT code (64 atoms): 127 s on 16 vCPUs (AMD EPYC 9755).", "RPBE states of a free atom in the DFT code (1 atoms): 30 s on 8 vCPUs (AMD EPYC).", "RPBE points that settle a minimum, and its search for lower states, in the DFT code, 2 runs (65 atoms): 29 to 37 s each on one H100.", "RPBE points that settle a saddle, and its search for lower states, in the DFT code, 2 runs (65 atoms): 33 to 39 s each on one H100."]}